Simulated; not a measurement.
{"formula": "Co2Rh3Ir4", "space_group": "C2/m", "property": "magnetic ground state among collinear orders", "method": {"name": "r²SCAN", "program": "dft", "known_error": "On metals of V to Ni other than oxides and halides in our tests, it told rightly whether a magnet has a net moment or is an antiferromagnet in 82 of 96, made strong magnets' net moments 14% too large on average, and gave moments to 13 of 22 that have no magnetic order. Its competing phases and elements may have used any of our builds. Put on one zero, their energies agreed within 0.13 meV per atom in nine of ten, but about one magnetic run in fifty ended in another state."}, "notes": ["The moments are spins alone, and a site's is that within a sphere whose radius is about 0.4 of its atom's shortest bond.", "A label such as Rh1 counts that element's sites, in the structure's order.", "The values with spin–orbit coupling rest on a further run, with no atom moved and the spins started along c. All the others leave it out.", "r²SCAN puts the magnetic metals Cr, Fe and Co too low in energy beside many of their compounds, so one that has been made can seem unstable, most of all where that element is among its competing phases.", "Plain r²SCAN's moments in the antiferromagnetic metals that we tested were about right where the measured ones are large, but 1 to 2 μB too high where those are about 2 μB or less. Plain r²SCAN also gives moments, small or large, to many metals that have no magnetic order."], "caution": "Some of these results are doubtful; see the notes after them.", "values": {"magnetic_order": "antiferromagnetic", "kind_of_order_is_decided_in_this_method": true, "net_moment_μB_per_formula_unit": 0.0, "site_moments_μB": {"Co": [2.23, -2.23], "Rh1": [0.45, -0.45], "Rh2": [0.4, -0.4], "Ir1": [0.18, -0.18], "Ir2": [0.13, -0.13]}, "with_spin_orbit": {"sizes_of_spin_moments_μB": {"Co": 2.22, "Rh": 0.41, "Ir": 0.15}}, "without_it_on_the_same_k_points": {"sizes_of_spin_moments_μB": {"Co": 2.22, "Rh": 0.42, "Ir": 0.16}}, "list_of_orders": [{"order": "the ground state's order (spins opposed in none of the Co–Co pairs at 2.62 Å, none at 4.73 Å and all at 6.65 Å)", "energy_meV_per_magnetic_atom": -17.0}, {"order": "parallel spins", "energy_meV_per_magnetic_atom": 0}, {"order": "spins opposed in none of the Co–Co pairs at 2.62 Å, all at 4.73 Å and none at 6.65 Å", "energy_meV_per_magnetic_atom": 1.7}, {"order": "spins opposed in none of the Co–Co pairs at 2.62 Å, all at 4.73 Å and all at 6.65 Å", "energy_meV_per_magnetic_atom": 3.0}, {"order": "spins opposed in all of the Co–Co pairs at 2.62 Å, all at 4.73 Å and none at 6.65 Å", "energy_meV_per_magnetic_atom": 106}]}, "structure": {"cell": {"a": 13.971, "b": 2.681, "c": 7.187, "beta": 115.36}, "sites": [["Co", "4i", 0.3297, 0, 0.9985], ["Rh", "2a", 0, 0, 0], ["Rh", "4i", 0.151, 0, 0.6812], ["Ir", "4i", 0.1836, 0, 0.3309], ["Ir", "4i", 0.4808, 0, 0.6672]], "relaxed_in": "r²SCAN", "starting_structure": "a calculated one from the Alexandria database"}, "ground_state": {"method": "r²SCAN", "program": "dft", "energy_above_hull_meV_per_atom": 59}, "notes_on_the_results": {"notes": ["By their coarse meshes of k-points, the list's energies can be several meV off.", "Spins are parallel out to 5.45 Å, and opposed in all of the Co–Co pairs at 6.66 Å and in all at 6.73 Å. The spins form alternating (001) layers, 6.5 Å apart.", "This is the lowest state found from 14 collinear starts. The list's distances and energies, per Co, are from rougher runs with fewer k-points, on the structure relaxed from parallel spins. With the two compared states relaxed and with the full k-points, this state lies 16.6 meV per Co below parallel spins. The list leaves out further states, from +112 up."]}}